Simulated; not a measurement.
{"formula": "Sc3Zr3FeSb2", "space_group": "P-62m", "property": "electric field gradients and quadrupole couplings", "method": {"name": "r²SCAN", "program": "dft", "known_error": "In our tests on 74 crystals, none a known magnet or with a U, 83 quadrupole couplings lay typically 10% from the measured ones, but small ones can be far off, and in four salts with nearly degenerate d orbitals Fe's Mössbauer splittings were mostly 1.6 to 3 times too large."}, "notes": ["The gradients are for atoms at rest. Vzz is the tensor's principal value of largest size. A coupling is the size of eQVzz/h, for the isotope's tabulated quadrupole moment Q (Stone, IAEA, INDC(NDS)-0833, 2021).", "Spin–orbit coupling is left out, which can move the gradients at and beside Sb. In our tests it moved some heavy elements' by next to nothing, and Bi's in Bi₂Se₃ by over half.", "The gradients are those of the magnetic state, whose order, uneven filling of the orbitals or slight distortion can give a site a gradient or an asymmetry that the structure's symmetry forbids. Where it makes a site's atoms differ, the largest is given. An NQR line leaves out the hyperfine field of that order, which would split it.", "The remaining notes are on the crystal's structure and ground state.", "r²SCAN puts the magnetic metals Cr, Fe and Co too low in energy beside many of their compounds, so one that has been made can seem unstable, most of all where that element is among its competing phases.", "r²SCAN can give a metal moments that are too large, or that the real one lacks, and can choose the wrong order."], "caution": "Some of these results are doubtful; see the notes after them.", "structure": {"cell": {"a": 7.676, "c": 3.788}, "sites": [["Sc", "3f", 0.2422, 0, 0], ["Zr", "3g", 0.6054, 0, 0.5], ["Fe", "1b", 0, 0, 0.5], ["Sb", "2c", "1/3", "2/3", 0]], "relaxed_in": "r²SCAN", "starting_structure": "a calculated one from the Open Quantum Materials Database"}, "values": {"sites": {"Sc": {"Vzz_1e21_V_per_m2": -0.83, "asymmetry": 0.35, "isotope": "45Sc", "quadrupole_coupling_size_MHz": 4.42, "highest_NQR_line_MHz": 0.935}, "Zr": {"Vzz_1e21_V_per_m2": 2.7, "asymmetry": 0.75, "isotope": "91Zr", "quadrupole_coupling_size_MHz": 11.5, "highest_NQR_line_MHz": 3.17}, "Fe": {"Vzz_1e21_V_per_m2": 3.61, "asymmetry": 0.0}, "Sb": {"Vzz_1e21_V_per_m2": 0.39, "asymmetry": 0.0, "Vzz_axis": "along c", "isotope": "121Sb", "quadrupole_coupling_size_MHz": 5.13, "highest_NQR_line_MHz": 1.54}}}, "ground_state": {"method": "r²SCAN", "program": "dft", "energy_above_hull_meV_per_atom": 73, "magnetic_order": "ferromagnetic"}, "notes_on_the_results": {"notes": ["By Löwdin's projections, Sb's p orbital along the axis of Vzz holds 1.27 electrons, and the two across it 1.31 each on average. These counts move charge from anions to cations, so they compare only between sites with like neighbours, and to about 0.03 electron. In our tests an imbalance of under 0.2 electron followed the gradient poorly.", "At Sc, Zr and Fe, a coarser mesh of k-points may change the gradient by up to a quarter, or by 0.04 × 10²¹ V/m² where it is small."]}, "run_times": {"this_property": ["r²SCAN single point with electric field gradients, 2 runs (9 atoms, spin-polarised): 71 s (2,662 k-points) and 80 s (1,377 k-points) on 16 vCPUs.", "r²SCAN single point (9 atoms, 637 k-points, spin-polarised): 4.7 min on 4 vCPUs (Intel Xeon).", "Together these used 59 vCPU-minutes."]}}